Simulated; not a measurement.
{"material": "amorphous Si₇₅Al₁₇Ge₈ oxide", "family": "silicate glasses and oxynitrides", "design": {"base": "Si", "second": "Al", "second_percent": 17, "third": "Ge", "third_percent": 8, "fourth": null, "fourth_percent": 0, "nitrogen": 0}, "nominal_atomic_percent": {"Al": 5.83, "Ge": 2.74, "O": 65.69, "Si": 25.73}, "method": "One cell of this glass, which learned potentials quenched from the melt and DFT then relaxed. One cell's values scatter about the glass's. Springs kept the hot anions from pairing. So fast a quench leaves more disorder than a real glass has, and the composition may really crystallise or unmix. VASP then calculated the cells in r²SCAN+rVV10 at one k-point, without spin. A cell counts as relaxed if no force is over 0.15 eV/Å. A learned potential proposes how the ions follow a strain or a field, and directions in which it slides are pinned. That can leave one cell's modulus a fifth too high. The moduli are Voigt's averages, an upper bound. Neighbours are counted within 1.32 times the cation's usual distance to its three nearest anions, and their means are over the cations. The mean bond length averages each kind of bond's median. The formation energy is from the elements' crystals and molecules, whose runs had their own cutoff and k-meshes, with no correction. The electrons' responses are plain r²SCAN's. The spectrum is of independent electrons on a finer mesh, with the empty bands raised by HSE06's shift. Tauc's line is fitted where α is 30,000 to 200,000 per cm, and no gap is given where it ends well below the cells' lowest transitions. The index is at 633 nm, from ε∞ in a finite field, with that spectrum's dispersion.", "check_against_measurements": {"summary": "Against measurements on dense films and bulk glasses of oxides and oxynitrides, this method's mean error, and its root-mean-square error in a change, were: density 1% low and 5% (45 cases); Young's modulus 18% low and 21% (29 cases); index 1% high and 3% (34 cases); dielectric constant κ 3% low and 37% (76 cases); Tauc gap 13% low and 23% (31 cases, and 1 with no value). Over amorphous materials of all sorts, they were 1% high and 2% for 50 bond lengths, and 1% high and 13% for 53 coordination numbers. No formation energy or thermal conductivity was compared.", "properties": {"density": {"bar": "met", "least_change_taken_as_resolved": "12%"}, "Young's modulus": {"bar": "missed, with an error in a change of 21% (23% among films), against a bar of 11% and 64% for predicting no change", "least_change_taken_as_resolved": "26%"}, "refractive index": {"bar": "missed, with an error in a change of 4.1% among films, against a bar of 3.5% and 19% for predicting no change", "least_change_taken_as_resolved": "7%"}, "dielectric constant κ": {"bar": "missed, with an error in a change of 37% (45% among films), against a bar of 15% and 90% for predicting no change", "least_change_taken_as_resolved": "57%"}, "Tauc gap": {"bar": "missed, with an error in a change of 23%, against a bar of 9% and 39% for predicting no change", "least_change_taken_as_resolved": "26%"}, "mean bond length": {"bar": "missed, with an error in a change of 2.7% among films, against a bar of 2% and 22% for predicting no change", "least_change_taken_as_resolved": "4%"}, "mean coordination number": {"bar": "missed, with an error in a change of 13% (15% among films), against a bar of 10% and 69% for predicting no change", "least_change_taken_as_resolved": "17%"}}}, "atoms_in_the_cell": {"Al": 6, "Ge": 3, "O": 67, "Si": 26}, "density_g_per_cm3": 2.555, "youngs_modulus_gpa": 76.848, "mean_coordination": 4.086, "mean_bond_length_angstrom": 1.661, "formation_energy_ev_per_atom": -2.889, "static_dielectric_constant": 4.727, "refractive_index": 1.518, "tauc_gap_ev": 6.217, "bulk_modulus_gpa": 42.063, "shear_modulus_gpa": 32.14, "electronic_dielectric_constant": 2.279, "hse06_gap_between_levels_at_gamma_ev": 5.792, "failures": [], "structure_from_the_learned_potential": {"cubic_cell_side_angstrom": 11.269, "positions_angstrom": {"Al": [[8.157, 10.24, 4.747], [7.452, 2.859, 1.954], [10.916, 10.804, 4.25], [6.246, 1.565, 6.375], [9.546, 9.1, 6.852], [7.364, 5.442, 2.605]], "Ge": [[10.228, 6.242, 3.372], [10.214, 6.037, 7.458], [10.979, 8.286, 1.338]], "O": [[7.453, 9.494, 11.163], [4.07, 10.476, 3.536], [7.844, 0.711, 5.317], [8.462, 4.296, 1.67], [0.934, 3.664, 10.04], [4.031, 1.841, 0.619], [2.869, 8.576, 10.199], [8.651, 3.284, 5.152], [9.914, 7.386, 0.335], [5.214, 8.595, 2.117], [0.742, 3.02, 5.688], [7.792, 9.351, 6.419], [8.004, 7.129, 9.925], [5.157, 8.608, 6.596], [8.883, 4.874, 7.342], [3.028, 8.574, 5.03], [11.218, 1.213, 9.124], [4.571, 1.643, 7.377], [2.713, 4.122, 0.724], [10.056, 10.157, 8.129], [3.801, 3.856, 7.128], [10.798, 5.406, 1.919], [3.905, 6.437, 6.529], [10.434, 6.68, 9.058], [4.101, 3.196, 2.883], [2.653, 8.408, 7.597], [8.469, 0.369, 0.79], [3.358, 4.369, 9.433], [3.822, 10.517, 8.587], [10.419, 9.864, 0.91], [8.411, 1.837, 2.942], [6.645, 9.745, 4.054], [8.517, 6.284, 3.568], [4.898, 4.707, 4.896], [9.561, 4.982, 10.778], [5.607, 2.128, 4.843], [0.448, 5.233, 7.082], [5.853, 11.005, 6.944], [3.279, 10.988, 6.003], [10.341, 1.283, 4.754], [1.26, 10.235, 8.87], [5.627, 7.736, 10.833], [5.074, 2.617, 9.559], [6.635, 9.032, 8.72], [9.33, 10.572, 3.208], [9.895, 7.447, 6.545], [1.386, 8.179, 1.006], [2.508, 1.987, 8.829], [6.507, 2.668, 0.581], [3.667, 6.918, 0.907], [6.574, 3.91, 3.143], [6.144, 10.97, 1.83], [2.319, 4.943, 5.178], [11.014, 5.33, 4.616], [1.806, 2.271, 2.258], [10.682, 2.997, 0.975], [9.899, 9.921, 5.363], [7.241, 2.692, 7.264], [1.752, 6.147, 10.598], [6.092, 0.464, 10.65], [10.77, 7.892, 3.044], [9.897, 2.413, 7.164], [1.368, 10.528, 4.177], [6.199, 6.242, 1.67], [0.445, 0.502, 6.762], [1.258, 1.376, 11.23], [10.952, 0.752, 2.085]], "Si": [[1.173, 2.072, 9.76], [11.048, 1.855, 6.188], [4.199, 0.088, 7.268], [3.204, 2.846, 1.6], [9.465, 6.544, 10.326], [0.812, 4.649, 5.613], [3.73, 4.95, 5.984], [2.638, 9.414, 8.851], [0.553, 1.886, 1.32], [9.681, 11.059, 1.687], [5.394, 1.927, 10.966], [0.061, 11.114, 8.25], [9.942, 4.418, 0.973], [6.944, 8.337, 10.15], [3.665, 7.998, 6.408], [5.244, 3.421, 3.99], [5.213, 7.355, 1.096], [6.378, 9.432, 7.192], [7.006, 10.946, 0.455], [2.432, 7.447, 0.018], [2.886, 10.163, 4.621], [8.608, 3.373, 6.813], [2.216, 4.595, 10.508], [3.828, 3.006, 8.546], [8.725, 1.812, 4.484], [5.513, 9.946, 2.94]]}}, "structure_relaxed_by_dft": {"cubic_cell_side_angstrom": 11.235, "positions_angstrom": {"Al": [[8.135, 10.203, 4.721], [7.446, 2.854, 1.935], [10.878, 10.774, 4.198], [6.244, 1.55, 6.349], [9.528, 9.067, 6.811], [7.344, 5.425, 2.616]], "Ge": [[10.206, 6.23, 3.384], [10.213, 6.023, 7.435], [10.936, 8.267, 1.338]], "O": [[7.422, 9.457, 11.138], [4.058, 10.467, 3.52], [7.819, 0.709, 5.298], [8.443, 4.301, 1.66], [0.907, 3.649, 10.011], [4.012, 1.826, 0.62], [2.875, 8.549, 10.184], [8.624, 3.285, 5.139], [9.853, 7.362, 0.357], [5.184, 8.589, 2.088], [0.772, 2.996, 5.673], [7.777, 9.319, 6.393], [7.983, 7.098, 9.884], [5.139, 8.595, 6.562], [8.875, 4.865, 7.341], [3.016, 8.548, 5.0], [11.152, 1.203, 9.116], [4.558, 1.648, 7.363], [2.693, 4.107, 0.713], [10.016, 10.108, 8.108], [3.752, 3.837, 7.081], [10.789, 5.397, 1.927], [3.89, 6.419, 6.514], [10.427, 6.693, 9.032], [4.094, 3.203, 2.87], [2.647, 8.399, 7.576], [8.442, 0.388, 0.756], [3.326, 4.36, 9.38], [3.821, 10.494, 8.58], [10.377, 9.842, 0.889], [8.407, 1.835, 2.923], [6.616, 9.708, 4.048], [8.492, 6.272, 3.574], [4.907, 4.699, 4.883], [9.568, 4.964, 10.737], [5.585, 2.107, 4.826], [0.484, 5.207, 7.076], [5.844, 10.981, 6.929], [3.269, 10.951, 5.991], [10.315, 1.276, 4.737], [1.254, 10.206, 8.872], [5.606, 7.687, 10.798], [5.048, 2.628, 9.531], [6.609, 9.005, 8.695], [9.268, 10.529, 3.183], [9.892, 7.418, 6.496], [1.378, 8.166, 1.01], [2.485, 1.967, 8.801], [6.491, 2.654, 0.572], [3.643, 6.876, 0.918], [6.57, 3.885, 3.135], [6.139, 10.961, 1.831], [2.318, 4.946, 5.121], [10.955, 5.284, 4.628], [1.805, 2.257, 2.271], [10.649, 2.977, 0.997], [9.879, 9.902, 5.333], [7.219, 2.682, 7.247], [1.722, 6.133, 10.566], [6.049, 0.451, 10.601], [10.743, 7.885, 3.053], [9.878, 2.405, 7.137], [1.361, 10.508, 4.148], [6.169, 6.219, 1.693], [0.458, 0.49, 6.761], [1.251, 1.358, 11.207], [10.92, 0.729, 2.108]], "Si": [[1.151, 2.057, 9.736], [11.032, 1.837, 6.172], [4.186, 0.095, 7.254], [3.19, 2.841, 1.597], [9.448, 6.526, 10.291], [0.827, 4.625, 5.596], [3.717, 4.942, 5.947], [2.634, 9.391, 8.843], [0.553, 1.866, 1.336], [9.634, 11.029, 1.673], [5.369, 1.922, 10.927], [0.049, 11.072, 8.243], [9.931, 4.412, 0.976], [6.919, 8.298, 10.119], [3.65, 7.978, 6.382], [5.237, 3.408, 3.978], [5.185, 7.322, 1.099], [6.365, 9.405, 7.166], [6.978, 10.918, 0.442], [2.417, 7.422, 0.028], [2.874, 10.141, 4.6], [8.588, 3.369, 6.804], [2.19, 4.585, 10.464], [3.803, 2.99, 8.5], [8.705, 1.813, 4.471], [5.493, 9.926, 2.927]]}}, "run_times": ["melt and quench on the learned potential PET-MAD-S 1.6 (with VASP's single points, to correct its pressure), 6 runs (99 to 102 atoms): 4,592 to 7,268 s each on 4 vCPUs (AMD EPYC, Intel Xeon).", "r²SCAN+rVV10 relaxation in VASP, 6 runs (99 to 102 atoms): 471 to 1,188 s each on 16 vCPUs (AMD EPYC, Intel Xeon).", "r²SCAN response to a field in VASP, 4 runs (99 to 102 atoms): 878 to 2,991 s each on 16 vCPUs (AMD EPYC, Intel Xeon).", "r²SCAN+rVV10 force constants in VASP, 4 runs (99 to 102 atoms): 1,044 to 2,287 s each on 16 vCPUs (AMD EPYC, Intel Xeon).", "r²SCAN+rVV10 elastic constants in VASP, 6 runs (99 to 102 atoms): 1,814 to 2,762 s each on 16 vCPUs (AMD EPYC, Intel Xeon).", "HSE06 levels in VASP, 4 runs (99 to 102 atoms): 152 to 215 s each on 16 vCPUs (AMD EPYC, Intel Xeon).", "r²SCAN optical spectrum in VASP, 4 runs (99 to 102 atoms): 567 to 1,189 s each on 16 vCPUs (AMD EPYC, Intel Xeon).", "r²SCAN response to a field in VASP (again, by damped steps, as the Born charges had missed their sum rule), 2 runs (102 atoms): 2,845 to 2,928 s each on 16 vCPUs (AMD EPYC)."]}